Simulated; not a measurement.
{"formula": "ThOs4P12", "space_group": "Im-3", "property": "spin–orbit splittings at the band edges", "method": {"name": "r²SCAN with spin–orbit coupling", "program": "dft", "known_error": "In our tests on 11 semiconductors with no atom heavier than tellurium, r²SCAN's split-off energies were typically 5% under the measured ones (in Carrier and Wei, arXiv:cond-mat/0403409), while its gaps are usually too narrow, and its spin splittings have had only one test against measurement (Sakano et al., arXiv:1205.3005)."}, "notes": ["The bands, and so the gap, were made self-consistent with spin–orbit coupling, with no atom moved.", "The crystal has an inversion, which with time reversal keeps every level twofold, so no band's spins are split."], "caution": "The crystal's structure or ground state is in some doubt; see the notes after the results.", "values": {"r²SCAN_gap_without_the_coupling_eV": 0.5, "r²SCAN_gap_with_the_coupling_eV": 0.51, "valence_top_at": "Γ", "conduction_bottom_at": "N", "valence_spin_splitting_meV": 0, "valence_spin_splitting_coefficient_α_eV_Å": 0, "conduction_spin_splitting_meV": 0, "conduction_spin_splitting_coefficient_α_eV_Å": 0}, "structure": {"cell": {"a": 8.102}, "sites": [["Th", "2a", 0, 0, 0], ["Os", "8c", 0.25, 0.25, 0.25], ["P", "24g", 0, 0.1436, 0.3551]], "relaxed_in": "r²SCAN", "starting_structure": "a calculated one from the Alexandria database"}, "ground_state": {"method": "r²SCAN", "program": "dft", "energy_above_hull_meV_per_atom": 0, "magnetic_order": "none"}, "notes_on_the_results": {"notes": ["Without the coupling, neither edge is a threefold level that lies clear of the other bands, so no split-off energy is given.", "The remaining notes are on the crystal's structure and ground state.", "In r²SCAN, a gap as narrow as this crystal's is often half the real one, or less."]}, "run_times": {"this_property": ["r²SCAN+SOC single point with band energies (17 atoms, 4×4×4 k-mesh, with a search for the band edges over many further k-points): 26 s on 16 vCPUs (Intel Xeon)."]}}